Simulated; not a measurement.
{"formula": "ZrCr2CP", "space_group": "Cmcm", "property": "optical response and colour of a metal", "method": {"name": "r²SCAN", "program": "dft", "known_error": "In our tests on 21 metals, its reflectance near 633 nm missed the measured one by 4 percentage points in the median, but by 19 to 28 in copper, TiN and AuAl₂, and in an earlier test by 38 in VN."}, "notes": ["The spectrum is that of independent particles, without local fields or spin–orbit coupling. The free electrons' damping isn't calculated, but taken as 0.1 eV. The transitions between bands are smeared by 0.1 eV, and their lifetimes, which would smooth peaks and dips, are left out.", "A reflectance is a flat surface's at normal incidence, and the colour is that of its mirror reflection in daylight. They and ε are means over polarisations. The film is free-standing and has that mean ε, and the sunlight is AM1.5G. The sphere is far smaller than the wavelength, and a value for a range is a mean over photon energy.", "These are the figures of the magnetic order that is given, and can change much with that order. The plasma energy and colour can be far off if the moments are false. Its magnetic order, with its orbitals, has less symmetry than the structure, and so adds to any difference between polarisations. Domains, or warmth, would average that part out.", "The lowest plasmon is taken as the first energy at which ε₁ rises through zero with an ε₂ under 2, or under 5 if that zero is sharp. The strongest peak of energy loss can lie far higher. Over 8 eV ε₁ often grazes zero, so the plasmon can be many eV wide, and another zero could have counted. Its energy hasn't been tested against measurement.", "The remaining notes are on the crystal's structure and ground state.", "r²SCAN puts the magnetic metals Cr, Fe and Co too low in energy beside many of their compounds, so one that has been made can seem unstable, most of all where that element is among its competing phases.", "r²SCAN can give a metal moments that are too large, or that the real one lacks, and can choose the wrong order."], "caution": "The crystal's structure or ground state is in some doubt; see the notes after the results.", "structure": {"cell": {"a": 3.513, "b": 10.516, "c": 6.847}, "sites": [["Zr", "4c", 0, 0.4612, 0.25], ["Cr", "8f", 0, 0.1724, 0.0609], ["C", "4a", 0, 0, 0], ["P", "4c", 0, 0.7398, 0.25]], "relaxed_in": "r²SCAN", "starting_structure": "a calculated one from the Alexandria database"}, "values": {"unscreened_plasma_energy_of_free_electrons_eV": 2.25, "polarisation_of_plasmon_and_onset": "along a", "lowest_plasmon_eV": 20.35, "interband_onset_eV": null, "reflectance_percent": {"450 nm": 50, "550 nm": 53, "633 nm": 55, "650 nm": 55}, "permittivity_at_633_nm": {"ε1": 0.28, "ε2": 21}, "interband_ε2": {"0.5 eV": 71, "0.75 eV": 57, "1 eV": 50, "1.25 eV": 38, "1.5 eV": 29, "2 eV": 21, "3 eV": 14, "5 eV": 10}, "colour_CIELAB": {"L*": 78, "a*": 0, "b*": 3, "C*": 3}, "sunlight_absorbed_by_an_opaque_piece_percent": 42, "daylight_through_a_10_nm_film_percent": 23, "width_of_hyperbolic_range_eV": null, "absorption_of_a_small_sphere_in_water_um2_per_um3": {"400 to 700 nm": 15, "700 to 1350 nm": 4.4}, "mean_interband_ε2_from_800_to_2500_nm": 48}, "ground_state": {"method": "r²SCAN", "program": "dft", "energy_above_hull_meV_per_atom": 43, "magnetic_order": "ferrimagnetic"}, "notes_on_the_results": {"notes": ["The free electrons' plasma energy is 2.25 eV (2.7 along a, 2.0 along b and 2.0 along c). The plasmon is given for light polarised along a, where the crystal conducts best. That polarisation's ε₁ first rises through zero at 0.29 eV, but with an ε₂ of 97 that is too damped to count as a plasmon. The lowest zero that is sharp, or has little loss, is the plasmon at 20.35 eV.", "For light polarised along a, the ε₂ of the transitions between bands is already over 1 at 0.3 eV, the lowest energy that is looked at, so no onset is given. A clear window, in which it stays under 1 just above the plasmon, is looked for only where the plasmon lies under 5 eV.", "At 633 nm, by axis, ε is 0.62 + 20i along a, 0.90 + 24i along b and −0.68 + 20i along c. Depending on the polarisation, it reflects 53% along a, 56% along b and 54% along c, a contrast of 2 points by the unrounded values.", "The absorption of a small sphere of it in water has no strong, clear peak between 0.5 and 5 eV, but rises to 40 μm² per μm³ by 5 eV. The sphere's plasmon needs ε₁ near −3.5 and a small ε₂.", "From 1.04 eV to 3.34 eV, ε₁ is negative for one polarisation and positive for another, and that is the widest of several such stretches. But to count as hyperbolic it has to be larger in size than ε₂ in both, and no such range is 0.05 eV wide. Within that stretch it comes nearest at 1.52 eV, where ε is 4.0 + 25i along a, −1.2 + 31i along b and −5.8 + 28i along c.", "The order of its spins splits polarisations that the structure makes alike, so its contrast between polarisations and any hyperbolic range may owe something to that order, and aren't given as values.", "The remaining notes are on the crystal's structure and ground state.", "In its magnetic order, a distortion strains the crystal by up to 0.2% and shifts atoms by up to 0.05 Å, which is averaged out in the structure that is given."]}, "run_times": {"this_property": ["r²SCAN single point with independent-particle optics (10 atoms, 800 k-points, 400-point k-mesh for the optics, 122 bands, k·p interpolation between the k-points, spin-polarised): 1.8 min on 16 vCPUs (AMD EPYC)."]}}